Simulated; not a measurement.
{"formula": "UZrPN2", "space_group": "P3m1", "property": "band gap", "method": {"name": "HSE06, without phonons or spin–orbit coupling", "program": "dft", "known_error": "In our tests HSE06 left no gap in two magnets that are measured to have one of about 1 eV or more."}, "notes": ["The calculation keeps the crystal's symmetry, so it could miss a gap that needs orbitals or charges to order, or atoms to pair.", "The remaining notes are on the crystal's structure and ground state.", "A partly filled 5f shell has several states in r²SCAN, and a calculation can end in one that is up to 0.1 eV per atom above the lowest, with another gap and another ranking of the magnetic orders. In our tests, r²SCAN's volumes for metals with moments on uranium ran from 4% too small to 7% too large. In our tests against measurement, r²SCAN bound U₂N₃ too strongly, by 0.12 to 0.15 eV per atom, though it had UN's formation energy right.", "DFT can miss strong correlation in the 5f bands of uranium, so the real states at the Fermi level may be quite different.", "r²SCAN can give a metal moments that are too large, or that the real one lacks, and can choose the wrong order."], "caution": "The crystal's structure or ground state is in some doubt; see the notes after the results.", "structure": {"cell": {"a": 3.737, "c": 6.402}, "sites": [["U", "1a", 0, 0, 0], ["Zr", "1b", "1/3", "2/3", 0.426], ["P", "1c", "2/3", "1/3", 0.7087], ["N", "1a", 0, 0, 0.3382], ["N", "1b", "1/3", "2/3", 0.0805]], "relaxed_in": "r²SCAN", "starting_structure": "a calculated one, made by putting other elements into a structure from the Materials Project or the Crystallography Open Database and relaxing it with the learned potential PET-OMat"}, "values": {"band_gap_eV": 0.0, "sizes_of_the_largest_moments_within_atomic_spheres_μB": {"U": 0.82}}, "ground_state": {"method": "r²SCAN", "program": "dft", "energy_above_hull_meV_per_atom": 16, "band_gap_eV": 0.0, "band_gap_with_spin_orbit_eV": 0.0, "magnetic_order": "antiferromagnetic", "kind_of_order_is_decided_in_this_method": false}, "notes_on_the_results": {"notes": ["The valence and conduction bands overlap, by at least 0.09 eV.", "The remaining notes are on the crystal's structure and ground state.", "The ground state's moments on uranium are the spins alone, without the orbital moments that spin–orbit coupling brings. The real moments on uranium, and their order, may be quite different, and in many such metals they vanish.", "The magnetic order is undecided, since the lowest states are too close to rank with confidence.", "Spin–orbit coupling takes the ground state's density of states at the Fermi level from 0.18 to 0.32 per eV per atom."]}, "run_times": {"this_property": ["HSE06 single point with band energies, 4 runs (10 atoms, 144 k-points, bands at 6 k-points, spin-polarised): 5.3 to 8.4 min each on 16 vCPUs, summing to 28 min.", "PBEsol+U single point, 3 runs (10 atoms, 36 k-points, spin-polarised): 11 to 14 s each on 4 vCPUs (Intel Xeon), summing to 37 s.", "PBEsol+U search for the lowest filling of the orbitals (10 atoms, 36 k-points, spin-polarised, light settings): 44 s on 4 vCPUs (Intel Xeon).", "Together these used 7.4 vCPU-hours."]}}